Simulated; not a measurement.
{"formula": "TlAg3HfTe4", "space_group": "P-43m", "property": "effective masses", "method": {"name": "r²SCAN+rVV10 without spin–orbit coupling or phonons, as the bare bands' conductivity masses, averaged over each edge's carriers at 300 K", "program": "The DFT code and BoltzTraP2 26.3.1", "known_error": "Without spin–orbit coupling, masses in compounds of Tl, Pb, Bi, Po or At can be far off, and in our tests on two lead chalcogenides were about four times the measured ones or more."}, "notes": ["The distance to the next band is the least at one k-point, among the states within 0.1 eV of the edge.", "Spin–orbit coupling on its heavy atoms can change the masses markedly.", "Spin–orbit coupling splits a degenerate valence top, and in our tests on nine cubic crystals made the holes' density-of-states mass 1.8 times lighter.", "The remaining notes are on the crystal's structure and ground state.", "r²SCAN+rVV10 puts Cu's and Ag's filled d levels too high, so such a compound's gap is typically 0.6 to 1.1 eV too narrow, and can close.", "With spin–orbit coupling a gap in r²SCAN+rVV10 is usually too narrow, so it needn't be nearer the real one than the gap without."], "values": {"electron_mass_mₑ": 0.71, "electron_density_of_states_mass_mₑ": 1.4, "effective_density_of_conduction_states_at_300_K_per_cm3": 4.2e+19, "conduction_bottom_at": "X", "distance_to_the_next_conduction_band_eV": 0.46, "hole_mass_mₑ": 0.7, "hole_density_of_states_mass_mₑ": 2.1, "effective_density_of_valence_states_at_300_K_per_cm3": 7.8e+19, "valence_top_at": "R", "distance_to_the_next_valence_band_eV": 0.0}, "structure": {"cell": {"a": 6.764}, "sites": [["Tl", "1a", 0, 0, 0], ["Ag", "3c", 0, 0.5, 0.5], ["Hf", "1b", 0.5, 0.5, 0.5], ["Te", "4e", 0.2687, 0.2687, 0.2687]], "relaxed_in": "r²SCAN+rVV10", "starting_structure": "a calculated one from the Open Quantum Materials Database"}, "ground_state": {"method": "r²SCAN+rVV10", "program": "dft", "energy_above_hull_meV_per_atom": 118, "magnetic_order": "none"}, "notes_on_the_results": {"notes": ["Three bands meet at the valence top, to within 5 meV."]}, "run_times": {"this_property": ["r²SCAN+rVV10 single point with band energies, 2 runs (9 atoms, 32 k-points): 19 s (bands at 19 k-points) and 49 s (bands at 51 k-points) on 4 vCPUs (Intel Xeon).", "r²SCAN+rVV10 single point with band energies, 4 runs (9 atoms, 32 k-points): from 21 s (bands at 106 k-points) to 36 s (bands at 320 k-points) on 16 vCPUs, summing to 1.9 min.", "BoltzTraP2, band interpolation and Boltzmann transport (9 atoms, 4 bands, 302 irreducible k-points): 9 s on 4 vCPUs (AMD EPYC).", "Together these used 35 vCPU-minutes."]}}